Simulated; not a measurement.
{"formula": "Rb3Bi", "space_group": "P6_3/mmc", "property": "Seebeck coefficient against doping and temperature", "of": {"carriers": "holes"}, "method": {"name": "Boltzmann equation at a constant relaxation time, on HSE06's bands with spin–orbit coupling, as our own script fitted them to its levels and r²SCAN's", "program": "The DFT code and BoltzTraP2 26.3.1", "known_error": "In our tests on five undoped semimetals at 300 K, it had the wrong sign in two, and missed the measured coefficients by 8 to 79 μV/K, while it gave another, Fe₂VAl, a false gap of about 1 eV. In later tests with the DFT code on ScAs and WSi₂, whose bands overlap by over 1 eV, it had the right signs, and missed their small coefficients by up to 7 μV/K. In our tests on 16 doped crystals with gaps under 1 eV in r²SCAN, it missed 66 measured coefficients by 20 μV/K in the median, and nine in ten by under 70. Our checks add no k-points between the lines that a note describes, so a value can occasionally be off by several times what they show, above all where many bands cross near an edge, as in a supercell."}, "notes": ["Each mass is that of one parabolic band with as many holes and the same conductivity or Seebeck coefficient. Those are of the holes alone, and count the undoped crystal's own among them.", "The values without an axis are for grains of all orientations side by side.", "While one sign of carrier conducts, the coefficient depends on how the relaxation time changes with energy, and not on its length. The second set of values has scattering in proportion to the density of states, which in doped crystals missed measurements by more, nearly always falling short, and sometimes had the wrong sign. Among undoped semimetals it had the measured sign in CoSi, NbP, NbAs, TaAs and ScAs, but on r²SCAN's bands not in Fe₂VAl.", "Doping only moves the Fermi level in the static crystal's bands, which is crude at 10²¹ per cm³. Phonon drag and polarons are left out, and whether the crystal can be so doped or so heated isn't calculated.", "The remaining notes are on the crystal's structure and ground state.", "Without spin–orbit coupling, the gap in r²SCAN+rVV10 of a compound of Pb, Bi or Po can be far wider than the real one, as it is in PbTe and Bi₂Te₃.", "With spin–orbit coupling a gap in r²SCAN+rVV10 is usually too narrow, so it needn't be nearer the real one than the gap without."], "caution": "Some of these results are doubtful; see the notes after them.", "values": {"net_doping_per_cm3": [1e+18, 1e+19, 1e+20, 1e+21], "seebeck_coefficient_microvolt_per_K": {"300 K": [-48, -28, 148, 148], "600 K": [-66, -62, 3, 149], "900 K": [-77, -76, -55, 105]}, "seebeck_coefficient_with_scattering_by_density_of_states_microvolt_per_K": {"300 K": [-16, null, null, null], "600 K": [-19, -21, -35, null], "900 K": [-22, -23, -33, null]}, "seebeck_coefficient_by_axis_microvolt_per_K": {"a": {"300 K": [-49, -24, 172, 150], "600 K": [-67, -62, 14, 161], "900 K": [-78, -77, -50, 121]}, "c": {"300 K": [-48, -34, 114, null], "600 K": [-64, -61, -13, 128], "900 K": [-75, -75, -61, 76]}}, "conductivity_over_relaxation_time_1e18_per_ohm_m_s": {"300 K": [1.6, 1.4, 1.4, 7.4], "600 K": [3.8, 3.6, 2.8, 6.1], "900 K": [6.5, 6.3, 4.9, 5.8]}, "conductivity_over_relaxation_time_by_axis_1e18_per_ohm_m_s": {"a": {"300 K": [1.3, 1.1, 1.3, 7.1], "600 K": [3.4, 3.1, 2.4, 5.9], "900 K": [5.8, 5.6, 4.4, 5.7]}, "c": {"300 K": [2.1, 1.9, 1.8, null], "600 K": [4.8, 4.5, 3.4, 6.4], "900 K": [7.8, 7.5, 5.9, 6.0]}}, "undoped_seebeck_coefficient_microvolt_per_K": {"300 K": -50, "600 K": -66, "900 K": -77}, "undoped_seebeck_coefficient_with_scattering_by_density_of_states_microvolt_per_K": {"300 K": -15, "600 K": -19, "900 K": -22}, "undoped_seebeck_coefficient_by_axis_microvolt_per_K": {"a": {"300 K": -51, "600 K": -67, "900 K": -78}, "c": {"300 K": -49, "600 K": -64, "900 K": -75}}, "undoped_conductivity_over_relaxation_time_1e18_per_ohm_m_s": {"300 K": 1.6, "600 K": 3.9, "900 K": 6.5}, "undoped_conductivity_over_relaxation_time_by_axis_1e18_per_ohm_m_s": {"a": {"300 K": 1.3, "600 K": 3.4, "900 K": 5.9}, "c": {"300 K": 2.2, "600 K": 4.9, "900 K": 7.9}}, "undoped_carriers_of_each_sign_per_cm3": {"300 K": 6.2e+18, "600 K": 2.2e+19, "900 K": 4.6e+19}, "fermi_level_below_the_valence_band_top_eV": {"300 K": [-0.13, -0.11, -0.06, 0.01], "600 K": [-0.24, -0.22, -0.15, -0.03], "900 K": [-0.33, -0.32, -0.25, -0.08]}, "conductivity_mass_in_electron_masses": {"300 K": [3.5, 3.5, 3.6, 3.9], "600 K": [4.8, 4.8, 4.8, 5.2], "900 K": [6.0, 6.0, 6.0, 6.5]}, "seebeck_mass_in_electron_masses": {"300 K": [7.5, 7.5, 7.4, 6.5], "600 K": [4.9, 4.9, 4.8, 4.3], "900 K": [3.5, 3.5, 3.5, 3.1]}, "highest_power_factor_over_relaxation_time_1e10_W_per_m_K2_s": {"300 K": 16, "600 K": 14, "900 K": 6.4}, "doping_at_that_power_factor_per_cm3": {"300 K": 8e+20, "600 K": 1e+21, "900 K": 1e+21}, "seebeck_coefficient_at_that_power_factor_microvolt_per_K": {"300 K": 162, "600 K": 149, "900 K": 105}, "overlap_of_these_bands_eV": 0.01}, "structure": {"cell": {"a": 6.407, "c": 11.307}, "sites": [["Rb", "2b", 0, 0, 0.25], ["Rb", "4f", "1/3", "2/3", 0.5833], ["Bi", "2c", "1/3", "2/3", 0.25]], "relaxed_in": "r²SCAN+rVV10", "starting_structure": "a calculated one from the Materials Project"}, "ground_state": {"method": "r²SCAN+rVV10", "program": "dft", "energy_above_hull_meV_per_atom": 0, "magnetic_order": "none"}, "notes_on_the_results": {"notes": ["The bands are r²SCAN's, corrected by a fit to HSE06's own levels at 48 k-points. Near the edges the fit misses a point that is left out of it by about 17 meV, on average.", "The bands have next to no gap or overlap, against next to no gap or overlap in r²SCAN with spin–orbit coupling. A narrow gap or an overlap can change much with the method, and these results with it.", "Within 0.3 eV of their top, the valence bands have maxima at a point near k = (0.43, 0.12, 0.5) (3 valleys) and at a point near k = (0, 0, 0.06) (one valley, 0.01 eV lower). Here k is in the reciprocal axes of the conventional cell. Valleys with a barrier of under 15 meV between them count as one. Where two bands cross, the interpolation can make the crossing look like a valley.", "The sums count the calculated bands' states within 1.2 eV of the band edges, with BoltzTraP2's limit on the Fermi function's argument (fd._FD_XMAX) set to 60. For the second set, our script finds the mean squared velocity at each energy in bins of 0.005 meV, on up to eight randomly shifted k-meshes.", "BoltzTraP2 interpolated the bands from 192 k-points that symmetry leaves distinct, and misses further points near the edges by about 5 meV. The crystal's lattice planes lie up to 11.3 Å apart, so each k-point near a band edge was put on a line of 16 across the zone, at right angles to those planes. As a check, the sums were repeated with lines of half as many, and with a Fourier series that is smoother from one line to the next, and on a coarser mesh of the interpolated bands, each time with other random shifts. That changes the given tables of Seebeck coefficients and conductivities by 5% or less, with a coefficient's size taken as at least 86 μV/K and at most 500. Any that it changes by over 5%, or doesn't give, is null, as is an axis's coefficient wherever its conductivity is. So is any mass or power factor that rests on one, or itself changes by over 10%, or whose best doping isn't settled.", "The undoped crystal's own electrons and holes change the coefficient by 10 μV/K or more up to 10²⁰ per cm³ at 300 K, up to 10²¹ at 600 K and up to 10²¹ at 900 K, and the second set's often at heavier doping and lower temperature too. Those values, of which some even have their sign reversed, hang on the overlap, and on giving electrons and holes the same relaxation time.", "The undoped values hang on the overlap, and the coefficient above all on the assumption that electrons and holes have the same relaxation time.", "The highest power factor is sought among the dopings of 10¹⁷ to 10²¹ per cm³ that give the coefficient the carriers' own sign, and leave the Fermi level within 0.5 eV of the overlap. At 600 and 900 K it is still rising at one of those limits."]}, "run_times": {"this_property": ["r²SCAN single point, 2 runs (8 atoms): 11 s (32 k-points) and 15 s (144 k-points) on 4 vCPUs (AMD EPYC).", "r²SCAN single point with band energies, 2 runs (8 atoms, 75 k-points): 17 s (bands at 39 k-points) and 20 s (bands at 56 k-points) on 4 vCPUs (AMD EPYC).", "r²SCAN+SOC single point with band energies, 6 runs (8 atoms, 75 k-points): from 7 s (bands at 3 k-points) to 22 s (bands at 63 k-points) on 16 vCPUs (AMD EPYC), summing to 73 s.", "Gaussian-process model of a hybrid's correction to the bands, 4 runs: 1 to 2 s each on 4 vCPUs (AMD EPYC), summing to 5 s.", "HSE06+SOC single point with band energies, 3 runs (8 atoms, 18 k-points, light settings): from 1.8 min (bands at 12 k-points) to 2.8 min (bands at 18 k-points) on 16 vCPUs (AMD EPYC), summing to 6.5 min.", "r²SCAN+SOC single point with band energies (8 atoms, 75 k-points, bands at 142 k-points): 87 s on 16 vCPUs (Intel Xeon).", "BoltzTraP2, band interpolation and Boltzmann transport, 4 runs (8 atoms, 5 bands): from 12 s to 18 s (both of those: 192 irreducible k-points) on 4 vCPUs (Intel Xeon), summing to 61 s.", "BoltzTraP2, band interpolation and search for valleys (8 atoms, 5 bands, 56 irreducible k-points): 5 s on 4 vCPUs (Intel Xeon).", "Together these used 2.6 vCPU-hours."]}}